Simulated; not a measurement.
{"formula": "Ta4NiP", "space_group": "I422", "property": "electric field gradients and quadrupole couplings", "method": {"name": "r²SCAN", "program": "our DFT code", "known_error": "In our tests on 74 crystals, 83 quadrupole couplings of various elements lay typically 10% from the measured ones, and within 25% four times in five, though small ones can be far off."}, "notes": ["The gradients are for atoms at rest. Vzz is the tensor's principal value of largest size. A coupling is the size of eQVzz/h, for the isotope's tabulated quadrupole moment Q (Stone, IAEA, INDC(NDS)-0833, 2021).", "Spin–orbit coupling is left out, which can move the gradients at and beside Ta. In our tests it moved some heavy elements' by next to nothing, and Bi's in Bi₂Se₃ by over half.", "The gradient at Ni is less sure than the known error says. In our repeats of gradients over 0.3 × 10²¹ V/m² that passed our other checks, our DFT code's and VASP's sizes differed by over a quarter at 17 of 48 sites of Ni and 12 of 44 of Ir, against 4% of all others."], "caution": "Some of these results are doubtful; see the notes after them.", "values": {"sites": {"Ta": {"Vzz_1e21_V_per_m2": -19.4, "asymmetry": 0.85, "isotope": "181Ta", "quadrupole_coupling_size_MHz": 1488, "highest_NQR_line_MHz": 294}, "Ni": {"Vzz_1e21_V_per_m2": 5.14, "asymmetry": 0.0, "Vzz_axis": "along c (towards a neighbouring P)", "isotope": "61Ni", "quadrupole_coupling_size_MHz": 20.1, "highest_NQR_line_MHz": 10.1}, "P": {"Vzz_1e21_V_per_m2": 2.86, "asymmetry": 0.0}}}, "structure": {"cell": {"a": 6.124, "c": 4.927}, "sites": [["Ta", "8j", 0.1604, 0.6604, 0.25], ["Ni", "2a", 0, 0, 0], ["P", "2b", 0, 0, 0.5]], "relaxed_in": "r²SCAN", "starting_structure": "a guess, made by putting other elements into another crystal's structure, and relaxing or resizing it with learned potentials"}, "ground_state": {"method": "r²SCAN", "program": "our DFT code", "energy_above_hull_meV_per_atom": 9, "magnetic_order": "none"}, "notes_on_the_results": {"notes": ["By Löwdin's projections, Ni's d orbitals hold 8.71 electrons, and dxy + dx²−y² − (dxz + dyz)/2 − dz² is −0.02, with z along the axis of Vzz. These counts move charge from anions to cations, so they compare only between sites with like neighbours, and to about 0.03 electron. A positive imbalance makes Vzz more positive, but uneven p orbitals, which aren't counted, often outweigh it.", "At Ta and P, a coarser mesh of k-points may change the gradient by up to a quarter, or by 0.04 × 10²¹ V/m² where it is small.", "Where the asymmetry is near 1, Vzz's sign and axis say little.", "The remaining notes are on the crystal's structure and ground state.", "The crystal lies 9 meV per atom above another structure of this formula, one from our own calculations in space group P4/nbm."]}, "run_times": {"this_property": ["Our DFT code, r²SCAN single point with electric field gradients (6 atoms, 17×17×17 k-mesh): 20 s on 16 vCPUs (AMD EPYC).", "Our DFT code, r²SCAN single point with electric field gradients (6 atoms, 13×13×13 k-mesh): 29 s on 4 vCPUs (AMD EPYC).", "Our DFT code, r²SCAN single point (6 atoms, 10×10×10 k-mesh): 24 s on 4 vCPUs (AMD EPYC).", "Together these used 8.9 vCPU-minutes."]}}